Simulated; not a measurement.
{"formula": "As2S3", "space_group": "P-1", "property": "point defect", "of": {"defect": "Yb on As's site", "site_is_one_of": [["As", "2i", 0.0648, 0.1369, 0.3318], ["As", "2i", 0.1881, 0.8271, 0.1626], ["As", "2i", 0.3766, 0.6764, 0.8339], ["As", "2i", 0.3911, 0.3616, 0.6723]]}, "method": {"name": "r²SCAN+rVV10 supercell at one k-point, searched from several starting structures in PBEsol, corrected for its size, and set against HSE06's band edges", "program": "VASP 6.6.1, with our DFT code for the band edges and the permittivity, and pydefect 0.10.1 for the correction", "known_error": "Levels of a 4f shell weren't checked against measurement, but in r²SCAN Eu's lay 1.1 and 2.9 eV nearer the valence band, in two crystals, than an empirical model of spectra puts them; formation energies were 0.5 eV off for Schottky and Frenkel pairs, nearly all in halides, and a like calculation of neutral oxygen vacancies was 0.8 eV off."}, "notes": ["Charges from +3 to −1 were calculated, in a supercell of 60 atoms whose images lie 10.5 Å apart. There, at one mean-value k-point, away from Γ, VASP relaxed 15 defect structures with PBEsol, and then, with r²SCAN+rVV10, the best at each charge that the defect held. A relaxation stops, often at its first step in the second functional, once it is predicted to gain under 4 meV more in the first or 8 meV in the second, and that gain is counted. One that runs out of steps may have up to 50 meV left. The size correction (after Kumagai and Oba) uses a static permittivity of 5.6 to 9.5 by axis. Of the four sites that As has, only three were calculated.", "Only the nearest neighbours are listed, so longer bonds may be left out.", "The remaining notes are on the crystal's structure and ground state.", "A real form can lie above another if it is made at high pressure or temperature. DFT can also misrank two forms, as r²SCAN puts rutile above anatase, and hcp Co above bcc.", "The gap in r²SCAN+rVV10 is typically 20 to 30% too narrow, by our tests."], "caution": "Some of these results are doubtful; see the notes after them.", "values": {"stable_charges": null, "transition_levels": null, "formation_energy_with_fermi_level_at_valence_band_top_eV": null, "formation_energy_with_fermi_level_in_mid_gap_eV": null}, "structure": {"cell": {"a": 5.759, "b": 8.807, "c": 10.266, "alpha": 77.9, "beta": 76.19, "gamma": 89.85}, "sites": [["As", "2i", 0.0648, 0.1369, 0.3318], ["As", "2i", 0.1881, 0.8271, 0.1626], ["As", "2i", 0.3766, 0.6764, 0.8339], ["As", "2i", 0.3911, 0.3616, 0.6723], ["S", "2i", 0.0543, 0.2759, 0.6262], ["S", "2i", 0.0985, 0.0804, 0.1213], ["S", "2i", 0.2475, 0.4236, 0.881], ["S", "2i", 0.2427, 0.3802, 0.2523], ["S", "2i", 0.311, 0.7761, 0.6228], ["S", "2i", 0.4986, 0.1182, 0.7556]], "relaxed_in": "r²SCAN+rVV10", "starting_structure": "a measured one from the Crystallography Open Database"}, "ground_state": {"method": "r²SCAN+rVV10", "program": "our DFT code", "energy_above_hull_meV_per_atom": 6, "magnetic_order": "none"}, "notes_on_the_results": {"notes": ["The band edges are HSE06's, by our DFT code, 2.6 eV apart. Aligned by the mean electrostatic potential, HSE06's valence-band top lies 0.31 eV below r²SCAN+rVV10's, and its conduction-band bottom 0.30 eV above r²SCAN+rVV10's, whose gap is 2.03 eV with the supercell's settings. Unless it is said below, a deep level stays put while those edges move, so its depth changes by that edge's shift.", "The defect's levels aren't settled, since at a charge of +3, +1 and 0 a run didn't finish or didn't settle.", "The study goes on without counting those runs of the defect, so none of the numbers below is settled. That leaves no calculated state at a charge of +3, though one there may be stable. It may lie far lower, so any formation energy below may be far too high, and any charge beyond those that were calculated is a guess. As the Fermi level rises through the gap, the defect's charge goes from +2 to 0, then −1. (+2/0) lies 0.00 eV above the valence-band top and 2.63 eV below the conduction-band bottom. It takes more than one electron at once, but there the charge +1 lies 0.04 eV higher, so near that a negative U isn't shown. (0/−1) lies 1.18 eV above the valence-band top and 1.45 eV below the conduction-band bottom. A missing state could only deepen the acceptor level.", "At a charge of −1, it has 5 S at 2.66 to 2.95 Å, where As had 3 S at 2.26 to 2.28 Å, and lies 0.7 Å off the site. At a charge of 0, with one unpaired electron and 65% of the atoms' spin on one Yb, it has 5 S at 2.63 to 3.15 Å, where As had 3 S at 2.26 to 2.28 Å, and lies 0.6 Å off the site. At a charge of +2, with one unpaired electron and 55% of the atoms' spin on one Yb, it has 6 S at 2.69 to 3.17 Å and 1 As at 3.07 Å, where As had 3 S at 2.26 to 2.28 Å, and lies 0.9 Å off the site, and one S atom has moved 1.3 Å off its site.", "Formation energy, not settled: 1.65 eV with the Fermi level in mid-gap (1.78 eV at the valence-band top and 0.33 eV at the conduction-band bottom), under the conditions of growth that favour the defect most, with chemical potentials, counted from the elements at 0 K, of −5.32 eV for Yb and −0.42 eV for As, in equilibrium with elemental S and solid Yb₃S₄ (structure by analogy).", "At a charge of 0 the defect can capture an electron from the conduction-band bottom, which frees 1.45 eV. Its luminescence isn't settled, since its levels aren't, so these numbers are only for information. The atoms then move, by 7.8 amu^½ Å in mass-weighted distance, and give 0.39 eV to phonons, so the emission peaks at 1.06 eV. Of that relaxation, 0.08 eV is the correction for the cell's size, mostly for the ions' polarisation beyond it. The motion and its forces are only those within the cell. By the forces that set off that motion, the phonons' mean energy is 16 meV, and so the Huang–Rhys factor is 25. That makes the band 0.19 eV wide at half its height in the cold, and 0.34 eV at 300 K. The two states' parabolas cross 0.72 eV up, which is the classical barrier to capture without light. Any error in HSE06's gap passes into these energies.", "At a charge of +3, +1 and 0 at least one starting structure didn't settle, or rearranged the whole cell, and is left out. It didn't settle on every site, so a lower one may have been missed. Where Yb has a partly filled d or f shell, its levels are less sure, since r²SCAN misplaces such a shell. Spin–orbit coupling is left out, though it is strong in the f shell of Yb. That near the valence-band top, and at so high a charge, (+2/0) may not lie in the gap at all, given the error of the correction for the cell's size. (+2/0) lies inside r²SCAN+rVV10's own valence band, and is in the gap only if it really stays put while that edge moves to HSE06's.", "The remaining notes are on the crystal's structure and ground state.", "The crystal lies 6 meV per atom above another structure of this formula, a measured one (COD 9008211) in space group P2_1/c."]}, "run_times": {"this_property": ["Our DFT code, r²SCAN single point (20 atoms, 24 k-points): 14 s on 4 vCPUs (AMD EPYC).", "Our DFT code, r²SCAN single point (20 atoms, 84 k-points): 11 s on 16 vCPUs (AMD EPYC).", "Our DFT code, r²SCAN single point with band energies, 4 runs (20 atoms): from 8 s (24 k-points, bands at 30 k-points) to 17 s (24 k-points, bands at 85 k-points) on 16 vCPUs (AMD EPYC), summing to 44 s.", "Our DFT code, HSE06 single point with band energies (20 atoms, 24 k-points, bands at 3 k-points): 2.2 min on 32 vCPUs (AMD EPYC).", "Our DFT code, r²SCAN DFPT Γ-point phonons, permittivity and Born charges with their ground state (20 atoms, 36 k-points, further k-points of its own for the field's response): 1.7 min on 16 vCPUs (AMD EPYC).", "pydefect, finite-size charge corrections, 12 runs: 2 to 4 s each on 4 vCPUs, summing to 34 s.", "Its runs, timed or not, include those on the perfect crystal, and any on an element, but not those behind its hull of competing phases."]}}